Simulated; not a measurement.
{"formula": "CsCdP3O9", "space_group": "Pnma", "property": "point defect", "of": {"defect": "Cl on O's site", "site": ["O", "4c", 0.3553, 0.25, 0.5681]}, "method": {"name": "r²SCAN supercell at one k-point, searched from several starting structures in PBEsol, corrected for its size, and set against HSE06's band edges", "program": "VASP 6.6.1, with our DFT code for the band edges and the permittivity, and pydefect 0.10.1 for the correction"}, "notes": ["The remaining notes are on the crystal's structure and ground state.", "The gap in r²SCAN is typically 20 to 30% too narrow, by our tests."], "caution": "Some of these results are doubtful; see the notes after them.", "values": {"host_band_gap_eV": 6.42, "stable_charges": [1, -1], "transition_levels": [{"charges": "+1/-1", "above_valence_band_eV": 3.62, "below_conduction_band_eV": 2.8}], "formation_energy_with_fermi_level_at_valence_band_top_eV": {"+1": -1.79, "0": 2.52, "-1": 5.46}, "formation_energy_with_fermi_level_in_mid_gap_eV": 1.42, "growth_for_these_energies": {"favours_the_defect": "most", "chemical_potentials_from_elements_at_0_K_eV": {"Cl": -1.22, "O": -2.97}, "in_equilibrium_with": ["elemental P", "solid CsCdCl₃ from the Materials Project", "solid CdP₄O₁₁ from the Materials Project", "solid Cs₂P₄O₁₁ from our own calculations"]}}, "structure": {"cell": {"a": 9.622, "b": 7.533, "c": 12.69}, "sites": [["Cs", "4c", 0.1141, 0.25, 0.0838], ["Cd", "4c", 0.4857, 0.25, 0.7212], ["P", "4c", 0.2042, 0.25, 0.5412], ["P", "8d", 0.2479, 0.0517, 0.3506], ["O", "4c", 0.0966, 0.25, 0.6237], ["O", "4c", 0.293, 0.25, 0.3159], ["O", "4c", 0.3553, 0.25, 0.5681], ["O", "8d", 0.121, 0.049, 0.8679], ["O", "8d", 0.1431, 0.5143, 0.2744], ["O", "8d", 0.1735, 0.0852, 0.4624]], "relaxed_in": "r²SCAN", "starting_structure": "a measured one from the Crystallography Open Database"}, "ground_state": {"method": "r²SCAN", "program": "our DFT code", "energy_above_hull_meV_per_atom": 0, "magnetic_order": "none"}, "notes_on_the_results": {"notes": ["Charges from +1 to −1 were calculated, in a supercell of 112 atoms whose images lie 12.2 Å apart. There, at one mean-value k-point, away from Γ, VASP relaxed 13 defect structures with PBEsol, and then, with r²SCAN, the best at each charge that the defect held. A relaxation stops, often at its first step in the second functional, once it is predicted to gain under 4 meV more in the first or 8 meV in the second, and that gain is counted. One that runs out of steps may have up to 50 meV left. The size correction (after Kumagai and Oba) uses a static permittivity of 5.2 to 6.8 by axis. Of three sites it is on the one that is lowest at a charge of +1, by 0.01 and 1.13 eV in PBEsol. Its other charges were started only there, and on another site its levels may differ. Of the six sites that O has, only three were calculated.", "Aligned by the mean electrostatic potential, HSE06's valence-band top lies 0.84 eV below r²SCAN's, and its conduction-band bottom 0.32 eV above r²SCAN's, whose gap is 5.26 eV with the supercell's settings. Unless it is said below, a deep level stays put while those edges move, so its depth changes by that edge's shift.", "The level (+1/−1) takes more than one electron at once (negative U), and there the charge 0 lies 0.69 eV higher.", "At a charge of +1, it has 1 P at 2.01 Å and 1 Cd at 2.71 Å, where O had 1 P at 1.49 Å and 1 Cd at 2.31 Å. At a charge of −1, it has 1 Cd at 2.42 Å and 1 Cs at 3.34 Å, where O had 1 P at 1.49 Å, 1 Cd at 2.31 Å and 1 Cs at 3.15 Å (of which 1 P is now 3.41 Å away), and lies 0.3 Å off the site, and one P atom has moved 2.1 Å away from the defect's site.", "Cl₂ and O₂ are taken as no richer than at 1000 K and 1 bar, and all else is at 0 K. With the Fermi level less than 1.79 eV above the valence-band top, or less than 0.96 eV below the conduction-band bottom, its energy is below zero, so it would form until it had pushed the Fermi level back.", "Only the nearest neighbours are listed, so longer bonds may be left out. HSE06 often makes so wide a gap too narrow, by a few tenths of an eV or, in the widest, by over 2 eV, so levels may lie further from one edge or both than is given, and one just inside the true gap may be missed. The edges' error also passes into the formation energies of charged states, and of those with a shallow or localised carrier."], "on_the_method": {"known_error": "Twenty donors' levels were 0.15 eV from measured ones on average, but the seven deeper than 0.1 eV were 0.4 off and the worst 1.4; formation energies were 0.5 eV off for Schottky and Frenkel pairs, nearly all in halides, and a like calculation of neutral oxygen vacancies was 0.8 eV off."}}, "run_times": {"this_property": ["Our DFT code, r²SCAN single point (56 atoms, 12 k-points): 29 s on 4 vCPUs (AMD EPYC).", "Our DFT code, HSE06 single point with band energies (56 atoms, 8 k-points, bands at 1 k-point): 3.2 min on 32 vCPUs (AMD EPYC).", "Our DFT code, r²SCAN single point with band energies (56 atoms, 24 k-points, bands at 4 k-points): 18 s on 16 vCPUs (AMD EPYC).", "Our DFT code, r²SCAN DFPT Γ-point phonons, permittivity and Born charges with their ground state (56 atoms, 12 k-points, further k-points of its own for the field's response): 4.2 min on 16 vCPUs (AMD EPYC).", "pydefect, finite-size charge corrections, 12 runs: 2 to 4 s each on 4 vCPUs (AMD EPYC), summing to 36 s.", "Its runs, timed or not, include those on the perfect crystal, and any on an element, but not those behind its hull of competing phases."]}}